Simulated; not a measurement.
{"formula": "CuMg2GaSe4", "space_group": "I-42m", "property": "point defect", "of": {"defect": "Cu vacancy"}, "method": {"name": "HSE06 supercell at one k-point, with the atoms held where r²SCAN left them after a search in PBEsol, and corrected for its size", "program": "VASP 6.6.1, with our DFT code for the band gap and the permittivities, and pydefect 0.10.1 for the correction"}, "notes": ["Charges from +1 to −1 were calculated, in a supercell of 48 atoms whose images lie 10.8 Å apart. There, at one mean-value k-point, away from Γ, VASP relaxed six defect structures with PBEsol, and then, with r²SCAN, the best at each charge that the defect held. A relaxation stops, often at its first step in the second functional, once it is predicted to gain under 4 meV more in the first or 8 meV in the second, and that gain is counted. One that runs out of steps may have up to 50 meV left. The size correction (after Kumagai and Oba) uses a static permittivity of 8.4 to 8.6 by axis.", "A shallow level's depth isn't the hybrid's own, since the model takes its mass and permittivity from the study in r²SCAN.", "The remaining notes are on the crystal's structure and ground state.", "r²SCAN puts Cu's and Ag's filled d levels too high, so such a compound's gap is typically 0.6 to 1.1 eV too narrow, and can close."], "caution": "Some of these results are doubtful; see the notes after them.", "structure": {"cell": {"a": 5.779, "c": 11.509}, "sites": [["Cu", "2a", 0, 0, 0], ["Mg", "4d", 0, 0.5, 0.25], ["Ga", "2b", 0, 0, 0.5], ["Se", "8i", 0.2481, 0.2481, 0.3837]], "relaxed_in": "r²SCAN", "starting_structure": "a calculated one, made by putting other elements into a structure from the Materials Project or the Crystallography Open Database and relaxing it with the learned potential PET-OMat"}, "values": {"host_band_gap_eV": 2.21, "stable_charges": [0, -1], "transition_levels": [{"charges": "0/-1", "above_valence_band_eV": 0.14, "below_conduction_band_eV": 2.07, "kind": "shallow acceptor"}]}, "ground_state": {"method": "r²SCAN", "program": "our DFT code", "energy_above_hull_meV_per_atom": 30, "magnetic_order": "none"}, "notes_on_the_results": {"notes": ["VASP then ran HSE06 on two of the defect's structures and on the perfect cell, with the atoms held. Those are the states that were stable in r²SCAN or might become so, and the hybrid hasn't tested any other charge. The valence-band top is the perfect cell's highest level, moved by r²SCAN's step from its k-point to the true top, and the gap of 2.2 eV is HSE06's by our DFT code.", "As the Fermi level rises through the gap, the defect's charge goes from 0 to −1. (0/−1) is shallow: no deeper state of its hole was found, and a hydrogen-like model with a calculated band mass of 0.77 free-electron masses binds it by roughly 0.14 eV. No positive state was found to be stable in the gap.", "Counting from the valence-band top, the study from r²SCAN's energies, in the same gap, has (0/−1) shallow, about 0.14 eV from the valence-band top by a hydrogen-like model.", "At a charge of −1, its 4 nearest Se (at first 2.46 Å away) move about 0.05 Å inwards.", "In HSE06 some of the charge is in a band at a charge of 0, so that state is left out.", "These further numbers aren't settled. A state at a charge of 0 isn't counted, since some of the charge is in a band. If it is counted, then by HSE06's own states, at 0 and −1, (0/−1) lies 0.17 eV above the valence-band top. The energy of so spread a hole depends on the cell. At its one k-point, the perfect crystal's highest filled level lies 0.12 eV below the valence-band top, and the hole gains up to 0.11 eV by exchange with itself."], "on_the_method": {"known_error": "This sort of defect wasn't checked systematically, but donors' levels deeper than 0.1 eV were 0.3 eV from measured ones on average, and anion vacancies' 0.5 eV."}}, "run_times": {"this_property": ["Our DFT code, r²SCAN single point (8 atoms, 75 k-points): 12 s on 4 vCPUs (Intel Xeon Platinum 8488C).", "Our DFT code, HSE06 single point with band energies (8 atoms, 75 k-points, bands at 2 k-points): 62 s on 16 vCPUs (AMD EPYC).", "Our DFT code, r²SCAN single point with band energies (8 atoms, 5×5×5 k-mesh, bands at 4 k-points): 7 s on 4 vCPUs (Intel Xeon 6975P-C).", "Our DFT code, r²SCAN DFPT Γ-point phonons, permittivity and Born charges with their ground state (8 atoms, 147 k-points, further k-points of its own for the field's response): 2.2 min on 4 vCPUs (Intel Xeon 6975P-C).", "pydefect, finite-size charge corrections, 6 runs: 2 to 3 s each on 4 vCPUs (AMD EPYC), summing to 14 s.", "Its runs, timed or not, include those on the perfect crystal, and the semilocal search for the defect's structures."]}}